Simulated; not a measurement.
{"formula": "Li2HgCdI6", "space_group": "R3", "property": "orbital make-up of the electronic states", "method": {"name": "r²SCAN+rVV10, with Löwdin's projections of the states", "program": "our DFT code", "known_error": "In our tests on 61 crystals, our DFT code and VASP agreed within 0.05 eV on a centre and 1 point on a share nine times in ten, but another choice of orbitals often changes a share by 10 to 60% of itself, and typically moves a centre by 0.1 eV, or by 0.3 for an early metal's d and 0.7 for a metal's p."}, "notes": ["Our DFT code projects the states on free atoms' orbitals, made orthogonal by Löwdin's method, and our own script averages over energy, so counts and shares are approximate.", "A shell's centre is the mean energy of the middle 80% of its filled states, over all its element's atoms, and its marks are the means around their 10% and 90% points. Its count includes its share of the bonds, so a formally empty shell has one too.", "In our tests against measurement (in arXiv:1505.05245 and arXiv:2007.11150), r²SCAN put the d states of Zn and Cd 1.6 to 3.2 eV too high.", "Energies are from the valence-band top, and states are counted down to −17 eV. A shell may have gaps between its marks, so its centre is a mean and needn't be a level. Weight in a distant band can pull a mark far out, and the centre too.", "The shares of the highest filled and the lowest empty state are means over any states that are degenerate with them. Those within 0.3 eV can differ, since a flatter band nearby can outweigh that state.", "These states are calculated without spin–orbit coupling, which would split Hg 5d and I 5p.", "The remaining notes are on the crystal's structure and ground state.", "The gap of a halide in r²SCAN+rVV10 is typically 25 to 35% too narrow, by our tests.", "With spin–orbit coupling a gap in r²SCAN+rVV10 is usually too narrow, so it needn't be nearer the real one than the gap without."], "caution": "Some of these results are doubtful; see the notes after them.", "structure": {"cell": {"a": 7.502, "c": 20.522}, "sites": [["Li", "3a", 0, 0, 0], ["Li", "3a", 0, 0, 0.4687], ["Hg", "3a", 0, 0, 0.223], ["Cd", "3a", 0, 0, 0.7868], ["I", "9b", 0.0161, 0.6752, 0.0631], ["I", "9b", 0.0368, 0.3424, 0.5631]], "relaxed_in": "r²SCAN+rVV10", "starting_structure": "a calculated one from the Alexandria database"}, "values": {"filled_shells": {"Hg 5d": {"electrons_per_atom": 10.0, "centre_eV": -6.39, "lower_mark_eV": -6.6, "upper_mark_eV": -5.7}, "Cd 4d": {"electrons_per_atom": 10.0, "centre_eV": -7.79, "lower_mark_eV": -7.8, "upper_mark_eV": -7.8}, "I 5p": {"electrons_per_atom": 5.6, "centre_eV": -1.48, "lower_mark_eV": -3.3, "upper_mark_eV": -0.4}}, "shares_within_0.3_eV_of_the_valence_band_top_percent": {"I 5p": 98, "Cd 4d": 1, "the rest": 1}, "shares_within_0.3_eV_of_the_conduction_band_bottom_percent": {"I 5p": 45, "Hg 5d": 1, "the rest": 54}, "shares_of_the_highest_filled_state_percent": {"I 5p": 99, "the rest": 1}, "shares_of_the_lowest_empty_state_percent": {"I 5p": 37, "Hg 5d": 1, "the rest": 62}}, "ground_state": {"method": "r²SCAN+rVV10", "program": "our DFT code", "energy_above_hull_meV_per_atom": 32, "magnetic_order": "none"}, "notes_on_the_results": {"notes": ["The rest of the states lies in shells that aren't named, such as most elements' outer s, or in no orbital, as between the atoms. At the conduction-band bottom it is so large that the named shells are a poor description. Most metals' empty p shells aren't projected on, so their neighbours' counts and shares take in part of that weight."]}, "run_times": {"this_property": ["Our DFT code, r²SCAN+rVV10 single point with density of states (10 atoms, 4×4×4 k-mesh, 9×9×9 k-mesh for the density of states): 65 s on 16 vCPUs (Intel Xeon)."]}}